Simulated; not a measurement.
{"formula": "KAg2PuCl6", "space_group": "R-3", "property": "magnetic ground state among collinear orders", "method": {"name": "r²SCAN+U (U = 1 eV on Pu)", "program": "dft", "known_error": "Our tests don't give its error for the magnetic order of a compound of Np or Pu, and it can choose the wrong order, or give one to a crystal that really has none."}, "notes": ["The moments are spins alone, and a site's is that within a sphere whose radius is about 0.4 of its atom's shortest bond.", "The values with spin–orbit coupling rest on a further run, with no atom moved and the spins started along c. All the others leave it out. A small change in an actinide's spin doesn't show that the coupling matters little.", "The moments on plutonium are the spins alone, without the orbital moment, which opposes the spin and is usually as large or larger. The real moments on plutonium, and their order, may be quite different, or they may vanish. With five 5f electrons plutonium's real moment is about 1 μB at most, and with six it is zero, so a larger spin here doesn't mean a larger real moment.", "With spin–orbit coupling a gap in r²SCAN+U is usually too narrow, so it needn't be nearer the real one than the gap without.", "With a U, an order of the f orbitals can distort a crystal far more than it really does."], "caution": "Some of these results are doubtful; see the notes after them.", "structure": {"cell": {"a": 7.174, "c": 19.672}, "sites": [["K", "3a", 0, 0, 0], ["Ag", "6c", 0, 0, 0.3156], ["Pu", "3b", 0, 0, 0.5], ["Cl", "18f", 0.0207, 0.3806, 0.0806]], "relaxed_in": "r²SCAN+U (U = 1 eV on Pu)", "starting_structure": "a calculated one from the Alexandria database"}, "values": {"magnetic_order": "ferromagnetic", "kind_of_order_is_decided_in_this_method": false, "net_moment_μB_per_formula_unit": 5.0, "magnetisation_T": 0.2, "site_moments_μB": {"Pu": 4.73}, "with_spin_orbit": {"sizes_of_spin_moments_μB": {"Pu": 4.56}, "net_spin_moment_μB_per_formula_unit": 4.85}, "without_it_on_the_same_k_points": {"sizes_of_spin_moments_μB": {"Pu": 4.73}, "net_spin_moment_μB_per_formula_unit": 5.0}, "list_of_orders": [{"order": "parallel spins", "energy_meV_per_magnetic_atom": 0}, {"order": "spins opposed in none of the Pu–Pu pairs at 7.17 Å and all at 7.73 Å", "energy_meV_per_magnetic_atom": 0.0}, {"order": "spins opposed in 2/3 of the Pu–Pu pairs at 7.17 Å and none at 7.73 Å", "energy_meV_per_magnetic_atom": 0.1}, {"order": "spins opposed in 2/3 of the Pu–Pu pairs at 7.17 Å and all at 7.73 Å", "energy_meV_per_magnetic_atom": 0.1}]}, "ground_state": {"method": "r²SCAN+U", "program": "dft", "energy_above_hull_meV_per_atom": 45}, "notes_on_the_results": {"notes": ["By their coarse meshes of k-points, the list's energies can be several meV off.", "The crystal's relaxation moved far from the starting structure.", "The crystal's relaxation began in space group R3 with 10 atoms in the primitive cell, and ended within 0.03 Å of the higher symmetry of space group R-3.", "The magnetic order is undecided, since the lowest states are too close to rank with confidence. One of them has opposed spins and no net moment, and the values are for another. The spins lie 7.2 Å or more apart and hardly couple, so they would be paramagnetic at all but the lowest temperatures.", "This is the lowest state found from eight collinear starts. The list's distances and energies, per Pu, are from rougher runs with fewer k-points, on the structure relaxed from parallel spins. With the two compared states relaxed and with the full k-points, the best other state lies 0.1 meV per Pu higher.", "An order of the f orbitals strains the crystal by up to 0.4% and shifts atoms by up to 0.01 Å, which is averaged out in the structure that is given.", "The electrons with a U may settle in several states, and this is the lowest that a search found in this cell. The orbitals with a U have less symmetry than the starting structure, and the atoms were free to follow."]}}